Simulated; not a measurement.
{"material": "amorphous Al₀.₅Si₀.₅N₁.₁₇ on monolayer MoTe₂", "family": "amorphous insulators on monolayer channels", "design": {"channel": "MoTe2", "host": "Al", "guest": "Si", "share": 0.5, "nitrogen": 1}, "what": "one periodic stack of amorphous Al₀.₅Si₀.₅N₁.₁₇ and monolayer MoTe₂, with two interfaces", "formula": "Al43Mo12H8N103Si43Te24", "method": "A stack is periodic, with one perfect trigonal prismatic sheet of 12 formula units between the two faces of a film of the insulator. The film was melted and quenched alone by the learned potential PET-MAD, with every mass set to 25 u, and four hydrogens on each face, which extra anions balance (two H₂O in an oxide). Restraints kept it within 21 Å, the anions apart, and each hydrogen on an anion near its face. That potential, with D3's dispersion, laid the sheet on the film and set the stack's height. Then r²SCAN+rVV10 relaxed its atoms for up to about eight steps at Γ, and r²SCAN at one other k-point lined up the sheet and the film's middle by the potentials at their atoms. The insulator's edges are medians over 5 cells of the glass alone, which PET-MAD quenched and r²SCAN relaxed. They are from PBE0 with 1/ε∞ of exact exchange, in one snapshot of PET-MAD's zero-point and 300 K vibrations. The sheet is cut from the 2H crystal, as r²SCAN+rVV10 relaxes that. Its edges are the free sheet's in HSE06, each moved as spin–orbit coupling moves r²SCAN's. The code is our DFT code, but for the crystal, the spin–orbit shifts and the glass's ε∞, which are VASP's. VASP is version 6.6.1, in our patched build r9 for the channel, and its unpatched build for the permittivity. Stacks and cells of the glass are tested by their structures, with limits of our own, and those that fail are left out of the means. A stack fails if its film flew apart in the melt, if its film is polarised, if it holds a molecule of N₂, or if it partly crystallised. A cell of the glass fails for either of the last two reasons, and also counts as partly crystallised if neighbouring cations' bond-order vectors q₆ overlap by over 0.5 on average. One with a bond between two anions is also run in r²SCAN on 2×2×2 k-points, and fails unless it has a gap of at least 0.5 eV there. Any that fail several tests are counted under only one. The method's own check against measurements was made without these tests. A film counts as polarised if its ions' formal charges, such as −2 for O, add up to a dipole of over 15 e Å, or if its potential varies by over 1 eV with depth. That potential is r²SCAN's at the atoms, less the bulk glass's, averaged over each of six layers 3 Å deep, and without the part that the two surfaces share in the median of this design's films.", "check_against_measurements": {"summary": "This method failed its check, against 20 barriers for holes by photoemission on MoS₂ and WS₂ of one or more layers. A change of insulator was 1.31 eV off (root mean square), where 0.5 was allowed and predicting no change gives 1.28. The values were 1.0 eV off, and the worst, one each of TiO₂ and ZnO, 2.5 eV. Three changes of channel on silica were 0.95 eV off, against 0.57. Six conduction edges by internal photoemission were from 0.4 eV too low to 1.4 eV too high. These figures are from before hydrogen was tethered to the anions in the melt. The channel's gap, which the barrier for electrons subtracts, is unchecked, as are the density, the permittivity and the bonds.", "properties": {}}, "caveats": ["A stack has a gap if r²SCAN gives it over 0.3 eV at its one k-point. The others are averaged in, and the mean is unsound if they are the majority.", "By our own rule, a cell is partly crystallised if its cations' strongest Bragg peak is over half a perfect crystal's. Glassy ones have 0.15 to 0.4 of it, and some lie between.", "The hybrid's gaps of these glasses can miss those of real films by about 2 eV either way. Silica's is 9.9 eV against a measured 8.9 (Afanas'ev and Stesmans, 2000).", "The quick quench leaves defects in some films, such as molecules of water, or silicon with under four anions."], "caution": "Some of these results are doubtful; see the notes after them.", "this_stack": {"electron_barrier_ev": 1.803, "hole_barrier_ev": 1.087, "r2scan_gap_at_one_k_point_ev": 1.028}, "mean_of_all_stacks": {"electron_barrier_ev": 1.534, "hole_barrier_ev": 1.356, "percent_with_a_gap": 75.0}, "stacks_in_the_mean": "8 of 16", "partly_crystallised": false, "strongest_bragg_peak_of_the_cations": 0.186, "closest_pair_across_without_hydrogen": {"atoms": "Te–Al", "angstrom": 2.9}, "hydrogens_on_no_anion": 0, "oxygens_with_two_or_more_hydrogens": 0, "silicons_with_under_four_anions": 4, "quench_ps": 14.4, "structure_from_learned_potential": {"lattice_angstrom": [[12.271, 0.0, 0.0], [-6.135, 10.627, 0.0], [0.0, 0.0, 25.855]], "sites_fractional": [["Mo", 0.1604, 0.6617, 0.067], ["Te", 0.8245, 0.3281, 0.9988], ["Te", 0.8281, 0.3315, 0.1381], ["Mo", 0.3244, 0.9974, 0.0706], ["Te", 0.9926, 0.6621, 0.9981], ["Te", 0.9959, 0.6607, 0.1355], ["Mo", 0.1582, 0.1617, 0.0681], ["Te", 0.8258, 0.831, 0.9994], ["Te", 0.8254, 0.8322, 0.1366], ["Mo", 0.327, 0.4977, 0.0679], ["Te", 0.9932, 0.1635, 0.998], ["Te", 0.9955, 0.1658, 0.1383], ["Mo", 0.4923, 0.8301, 0.0697], ["Te", 0.16, 0.4952, 0.9975], ["Te", 0.1603, 0.4964, 0.1376], ["Mo", 0.4945, 0.3319, 0.0693], ["Te", 0.1601, 0.9955, 0.9984], ["Te", 0.1567, 0.9959, 0.1395], ["Mo", 0.6578, 0.6631, 0.0689], ["Te", 0.3267, 0.3293, 0.9989], ["Te", 0.3247, 0.3287, 0.1366], ["Mo", 0.8294, 0.0008, 0.069], ["Te", 0.4933, 0.6658, 0.9989], ["Te", 0.4916, 0.663, 0.1389], ["Mo", 0.6592, 0.1651, 0.07], ["Te", 0.3265, 0.8334, 0.001], ["Te", 0.3236, 0.8273, 0.1377], ["Mo", 0.8255, 0.4954, 0.0679], ["Te", 0.4905, 0.1632, 0.0011], ["Te", 0.4931, 0.1661, 0.1401], ["Mo", 0.9937, 0.8299, 0.068], ["Te", 0.6586, 0.4975, 0.9989], ["Te", 0.6617, 0.4965, 0.1393], ["Mo", 0.9933, 0.3298, 0.068], ["Te", 0.6599, 0.9965, 0.0009], ["Te", 0.661, 0.9986, 0.1382], ["Si", 0.0469, 0.0552, 0.6998], ["Si", 0.9376, 0.227, 0.8417], ["Si", 0.0755, 0.7697, 0.6074], ["Al", 0.5639, 0.3044, 0.8108], ["N", 0.6498, 0.4884, 0.6206], ["N", 0.2703, 0.1993, 0.3386], ["Al", 0.9578, 0.2728, 0.7057], ["Al", 0.1299, 0.4096, 0.5828], ["N", 0.392, 0.2566, 0.6806], ["N", 0.7236, 0.5897, 0.3203], ["N", 0.5452, 0.3667, 0.5194], ["N", 0.0661, 0.9985, 0.4088], ["N", 0.8794, 0.9365, 0.8239], ["N", 0.1885, 0.8117, 0.251], ["N", 0.1592, 0.6731, 0.7185], ["N", 0.8668, 0.485, 0.4904], ["N", 0.2127, 0.3104, 0.2537], ["Si", 0.01, 0.982, 0.3438], ["Si", 0.6456, 0.7256, 0.7366], ["N", 0.7586, 0.0133, 0.2836], ["N", 0.083, 0.5471, 0.3303], ["Al", 0.6599, 0.8787, 0.4401], ["Si", 0.8448, 0.6028, 0.2812], ["N", 0.6573, 0.4762, 0.4234], ["N", 0.6078, 0.87, 0.8585], ["N", 0.5984, 0.1043, 0.8895], ["N", 0.2114, 0.3713, 0.5331], ["N", 0.113, 0.1033, 0.6392], ["N", 0.023, 0.3933, 0.4394], ["Si", 0.5273, 0.9546, 0.8661], ["N", 0.3471, 0.6494, 0.5059], ["Al", 0.8161, 0.9896, 0.5286], ["N", 0.0317, 0.3527, 0.6448], ["N", 0.3894, 0.8277, 0.8893], ["N", 0.7623, 0.1757, 0.5782], ["Al", 0.8887, 0.794, 0.8073], ["N", 0.5784, 0.733, 0.3031], ["Al", 0.755, 0.3071, 0.7238], ["Al", 0.9991, 0.6516, 0.7247], ["Si", 0.3952, 0.0278, 0.7879], ["N", 0.2958, 0.9536, 0.733], ["Si", 0.9806, 0.9522, 0.6163], ["N", 0.2158, 0.5034, 0.7483], ["Si", 0.345, 0.8935, 0.2755], ["Si", 0.0097, 0.6825, 0.8243], ["N", 0.0082, 0.1188, 0.3268], ["N", 0.923, 0.7321, 0.2412], ["Al", 0.6564, 0.121, 0.5105], ["Al", 0.281, 0.1576, 0.6333], ["Si", 0.0598, 0.8106, 0.2783], ["N", 0.9167, 0.6579, 0.6635], ["Al", 0.4953, 0.8564, 0.7619], ["Al", 0.844, 0.7176, 0.3675], ["Al", 0.3337, 0.232, 0.749], ["Si", 0.8129, 0.7479, 0.481], ["Al", 0.2283, 0.1585, 0.4226], ["N", 0.7262, 0.6289, 0.5187], ["N", 0.5222, 0.0171, 0.6239], ["Al", 0.1742, 0.9998, 0.5367], ["N", 0.9852, 0.3784, 0.5484], ["Si", 0.0291, 0.6279, 0.3651], ["Al", 0.9449, 0.2735, 0.4921], ["Al", 0.9474, 0.5124, 0.5507], ["N", 0.8592, 0.8636, 0.3421], ["N", 0.3751, 0.046, 0.2856], ["N", 0.1368, 0.6611, 0.8308], ["N", 0.7674, 0.6967, 0.7593], ["Al", 0.568, 0.5806, 0.304], ["N", 0.1663, 0.2707, 0.4329], ["Si", 0.8581, 0.1066, 0.3315], ["Si", 0.2113, 0.5293, 0.3324], ["N", 0.783, 0.235, 0.4584], ["Al", 0.7227, 0.4873, 0.4872], ["Si", 0.8777, 0.4028, 0.8016], ["Si", 0.4817, 0.5019, 0.8098], ["N", 0.4528, 0.5378, 0.5689], ["N", 0.3613, 0.3863, 0.7714], ["Si", 0.3703, 0.6992, 0.4414], ["N", 0.6809, 0.9603, 0.656], ["N", 0.3552, 0.5198, 0.6723], ["Si", 0.7357, 0.9428, 0.8189], ["N", 0.5556, 0.3142, 0.319], ["N", 0.0313, 0.7935, 0.7723], ["N", 0.517, 0.7224, 0.4201], ["Si", 0.5171, 0.8825, 0.648], ["Si", 0.2103, 0.6262, 0.7743], ["N", 0.9711, 0.1343, 0.4977], ["N", 0.8504, 0.4328, 0.6118], ["Si", 0.3569, 0.5045, 0.7368], ["Si", 0.4631, 0.1251, 0.4197], ["Si", 0.2694, 0.0543, 0.3262], ["Al", 0.6618, 0.3324, 0.2606], ["N", 0.8447, 0.2383, 0.344], ["N", 0.4774, 0.4969, 0.2441], ["N", 0.0621, 0.2154, 0.8434], ["N", 0.7632, 0.1803, 0.6884], ["Al", 0.1926, 0.5206, 0.6758], ["N", 0.4424, 0.5635, 0.8625], ["N", 0.354, 0.7378, 0.7992], ["N", 0.4737, 0.0968, 0.4854], ["Al", 0.5296, 0.1425, 0.3184], ["Si", 0.2925, 0.8505, 0.384], ["N", 0.8036, 0.8805, 0.471], ["Si", 0.8919, 0.3214, 0.6027], ["Al", 0.4499, 0.717, 0.8566], ["Al", 0.9162, 0.4075, 0.3249], ["Si", 0.8935, 0.4149, 0.4412], ["N", 0.3142, 0.5786, 0.2818], ["Si", 0.6823, 0.0971, 0.6328], ["N", 0.6789, 0.7245, 0.6734], ["Si", 0.4298, 0.3185, 0.3534], ["N", 0.9657, 0.693, 0.3252], ["Al", 0.7127, 0.1851, 0.8382], ["Al", 0.9302, 0.0275, 0.4368], ["Al", 0.629, 0.0148, 0.249], ["Si", 0.1563, 0.2519, 0.3125], ["N", 0.143, 0.0666, 0.7569], ["N", 0.1463, 0.3698, 0.3442], ["Si", 0.28, 0.8015, 0.8425], ["Al", 0.7741, 0.0319, 0.7161], ["N", 0.4214, 0.2469, 0.415], ["N", 0.5044, 0.622, 0.7643], ["Si", 0.7421, 0.1616, 0.3975], ["N", 0.2203, 0.845, 0.6389], ["Al", 0.6954, 0.8333, 0.6237], ["N", 0.7076, 0.4268, 0.706], ["Al", 0.3338, 0.918, 0.4884], ["N", 0.2831, 0.558, 0.3992], ["Al", 0.731, 0.8615, 0.3067], ["N", 0.8883, 0.3299, 0.8562], ["N", 0.6408, 0.9553, 0.5051], ["N", 0.6475, 0.1736, 0.2649], ["N", 0.456, 0.4718, 0.3566], ["N", 0.7067, 0.3008, 0.7946], ["N", 0.2299, 0.1524, 0.4995], ["Si", 0.4023, 0.5992, 0.616], ["N", 0.9259, 0.3758, 0.7449], ["Si", 0.2737, 0.8254, 0.6966], ["Al", 0.7328, 0.5296, 0.7701], ["Si", 0.3566, 0.5057, 0.5167], ["Si", 0.1716, 0.9346, 0.7719], ["N", 0.1768, 0.903, 0.4842], ["N", 0.0466, 0.8823, 0.5811], ["Al", 0.4407, 0.7509, 0.2926], ["Si", 0.1504, 0.2357, 0.498], ["N", 0.4163, 0.4798, 0.4615], ["Si", 0.3271, 0.4567, 0.2576], ["N", 0.8215, 0.4526, 0.2754], ["N", 0.2474, 0.577, 0.6046], ["N", 0.4214, 0.1765, 0.7893], ["N", 0.8786, 0.48, 0.3826], ["N", 0.9467, 0.9068, 0.6807], ["N", 0.5114, 0.7682, 0.6046], ["Al", 0.8342, 0.7443, 0.6895], ["Si", 0.4362, 0.5579, 0.4053], ["N", 0.6729, 0.8821, 0.7571], ["N", 0.5153, 0.9977, 0.8002], ["N", 0.9582, 0.1204, 0.7266], ["N", 0.7966, 0.1027, 0.8169], ["N", 0.2613, 0.9312, 0.8278], ["N", 0.1144, 0.9554, 0.3072], ["Al", 0.5881, 0.5133, 0.5609], ["Al", 0.3621, 0.9663, 0.6005], ["N", 0.4171, 0.8265, 0.6979], ["N", 0.3264, 0.0897, 0.5791], ["Al", 0.2364, 0.6873, 0.5581], ["Al", 0.0238, 0.1006, 0.7943], ["Al", 0.7032, 0.4508, 0.3624], ["N", 0.5986, 0.4637, 0.815], ["Si", 0.0747, 0.8495, 0.4351], ["N", 0.7824, 0.0357, 0.3962], ["N", 0.8984, 0.5542, 0.7885], ["N", 0.1294, 0.7662, 0.3964], ["N", 0.8439, 0.9287, 0.5872], ["Si", 0.1436, 0.3868, 0.4102], ["Al", 0.5041, 0.3977, 0.4539], ["Al", 0.4171, 0.1991, 0.5243], ["N", 0.3581, 0.8568, 0.5489], ["N", 0.5893, 0.1333, 0.384], ["Al", 0.5506, 0.3817, 0.6701], ["N", 0.3407, 0.8086, 0.3303], ["N", 0.9122, 0.7448, 0.4359], ["N", 0.3234, 0.0116, 0.3855], ["Si", 0.7851, 0.5032, 0.6455], ["N", 0.0772, 0.6648, 0.5664], ["N", 0.9387, 0.7369, 0.8639], ["N", 0.3628, 0.8319, 0.437], ["Al", 0.4867, 0.8213, 0.5381], ["N", 0.4687, 0.8862, 0.2473], ["H", 0.4776, 0.4183, 0.232], ["H", 0.7333, 0.2056, 0.2832], ["H", 0.904, 0.7533, 0.206], ["H", 0.1648, 0.7223, 0.2408], ["H", 0.4041, 0.5071, 0.8937], ["H", 0.625, 0.1252, 0.9267], ["H", 0.909, 0.9565, 0.8616], ["H", 0.8923, 0.695, 0.8968]]}, "structure_after_r2scan": {"lattice_angstrom": [[12.271, 0.0, 0.0], [-6.135, 10.627, 0.0], [0.0, 0.0, 25.855]], "sites_fractional": [["Mo", 0.196, 0.7243, 0.0648], ["Te", 0.8705, 0.4013, 0.0048], ["Te", 0.8777, 0.4083, 0.1324], ["Mo", 0.3735, 0.0916, 0.0724], ["Te", 0.0409, 0.7383, 0.9944], ["Te", 0.0454, 0.7359, 0.1357], ["Mo", 0.1864, 0.2191, 0.0684], ["Te", 0.8755, 0.9068, 0.0043], ["Te", 0.8755, 0.9035, 0.1325], ["Mo", 0.3728, 0.5851, 0.0668], ["Te", 0.0357, 0.2339, 0.9955], ["Te", 0.0394, 0.2393, 0.1422], ["Mo", 0.549, 0.9034, 0.0692], ["Te", 0.2065, 0.5682, 0.9935], ["Te", 0.2073, 0.5721, 0.1389], ["Mo", 0.5543, 0.4073, 0.0702], ["Te", 0.2107, 0.073, 0.9962], ["Te", 0.2014, 0.0702, 0.1431], ["Mo", 0.6932, 0.7258, 0.068], ["Te", 0.3711, 0.4011, 0.0049], ["Te", 0.366, 0.4021, 0.1298], ["Mo", 0.8743, 0.0847, 0.0704], ["Te", 0.54, 0.7407, 0.9959], ["Te", 0.5375, 0.7357, 0.1405], ["Mo", 0.6925, 0.226, 0.0723], ["Te", 0.3745, 0.9141, 0.005], ["Te", 0.3686, 0.9036, 0.1319], ["Mo", 0.8724, 0.5846, 0.0668], ["Te", 0.5407, 0.2411, 0.0002], ["Te", 0.5449, 0.2481, 0.1464], ["Mo", 0.0572, 0.9061, 0.0676], ["Te", 0.7038, 0.5711, 0.9957], ["Te", 0.7083, 0.5747, 0.1402], ["Mo", 0.0537, 0.4025, 0.0675], ["Te", 0.708, 0.0726, 0.0001], ["Te", 0.7025, 0.0652, 0.1416], ["Si", 0.0365, 0.04, 0.6994], ["Si", 0.9374, 0.2207, 0.8423], ["Si", 0.0629, 0.7519, 0.6077], ["Al", 0.559, 0.2915, 0.8124], ["N", 0.6407, 0.4746, 0.6216], ["N", 0.2621, 0.1851, 0.338], ["Al", 0.9445, 0.2549, 0.703], ["Al", 0.1124, 0.3885, 0.5859], ["N", 0.3821, 0.243, 0.6807], ["N", 0.7155, 0.5767, 0.3209], ["N", 0.5364, 0.3505, 0.5196], ["N", 0.0568, 0.9838, 0.4082], ["N", 0.873, 0.9255, 0.8245], ["N", 0.1806, 0.7986, 0.2507], ["N", 0.1555, 0.6606, 0.7194], ["N", 0.8576, 0.4726, 0.4889], ["N", 0.2104, 0.2978, 0.2528], ["Si", 0.0022, 0.9689, 0.343], ["Si", 0.6414, 0.7156, 0.7381], ["N", 0.7529, 0.0006, 0.2824], ["N", 0.0735, 0.5316, 0.3296], ["Al", 0.6492, 0.8628, 0.4399], ["Si", 0.834, 0.5884, 0.2803], ["N", 0.6453, 0.4614, 0.4235], ["N", 0.6013, 0.8618, 0.8597], ["N", 0.5835, 0.097, 0.8879], ["N", 0.198, 0.3555, 0.5343], ["N", 0.1032, 0.0885, 0.6387], ["N", 0.0123, 0.3786, 0.4377], ["Si", 0.5194, 0.9457, 0.8654], ["N", 0.3344, 0.6323, 0.5065], ["Al", 0.8055, 0.9728, 0.528], ["N", 0.9948, 0.302, 0.6379], ["N", 0.3832, 0.8194, 0.8914], ["N", 0.7392, 0.1574, 0.5771], ["Al", 0.8832, 0.7834, 0.8068], ["N", 0.5716, 0.7214, 0.3045], ["Al", 0.7442, 0.2887, 0.7253], ["Al", 0.9931, 0.6387, 0.7239], ["Si", 0.3894, 0.0166, 0.7879], ["N", 0.2898, 0.9425, 0.733], ["Si", 0.9712, 0.9375, 0.6159], ["N", 0.2175, 0.4976, 0.7496], ["Si", 0.3386, 0.8807, 0.2742], ["Si", 0.003, 0.6706, 0.8238], ["N", 0.0016, 0.1058, 0.3255], ["N", 0.9126, 0.7206, 0.2409], ["Al", 0.6444, 0.105, 0.51], ["Al", 0.2709, 0.1414, 0.6335], ["Si", 0.0512, 0.7969, 0.2774], ["N", 0.9092, 0.6426, 0.6628], ["Al", 0.4869, 0.8408, 0.7622], ["Al", 0.8368, 0.7055, 0.3661], ["Al", 0.3273, 0.2207, 0.7497], ["Si", 0.8026, 0.7313, 0.4802], ["Al", 0.2182, 0.144, 0.4223], ["N", 0.717, 0.6137, 0.5189], ["N", 0.5055, 0.9977, 0.626], ["Al", 0.1631, 0.9841, 0.5363], ["N", 0.9726, 0.3636, 0.5462], ["Si", 0.0198, 0.6133, 0.3641], ["Al", 0.9352, 0.2589, 0.4904], ["Al", 0.936, 0.4957, 0.5499], ["N", 0.8517, 0.8508, 0.3412], ["N", 0.3669, 0.0324, 0.2848], ["N", 0.1306, 0.6507, 0.8317], ["N", 0.7622, 0.6848, 0.7594], ["Al", 0.5606, 0.569, 0.3056], ["N", 0.1555, 0.2557, 0.433], ["Si", 0.8507, 0.0934, 0.3306], ["Si", 0.2023, 0.5142, 0.3314], ["N", 0.773, 0.2198, 0.4578], ["Al", 0.7127, 0.4727, 0.4867], ["Si", 0.8741, 0.3915, 0.8007], ["Si", 0.4807, 0.4928, 0.8124], ["N", 0.4418, 0.5191, 0.5686], ["N", 0.362, 0.3776, 0.7722], ["Si", 0.3583, 0.6823, 0.4416], ["N", 0.6685, 0.9438, 0.655], ["N", 0.366, 0.5271, 0.6753], ["Si", 0.7302, 0.9349, 0.8207], ["N", 0.5466, 0.2998, 0.3194], ["N", 0.026, 0.7809, 0.7719], ["N", 0.5056, 0.7059, 0.4206], ["Si", 0.5049, 0.8642, 0.6475], ["Si", 0.2046, 0.614, 0.7778], ["N", 0.9596, 0.119, 0.4972], ["N", 0.8384, 0.4148, 0.6105], ["Si", 0.3575, 0.4964, 0.7388], ["Si", 0.453, 0.1098, 0.4198], ["Si", 0.2609, 0.0398, 0.3255], ["Al", 0.6485, 0.3145, 0.2594], ["N", 0.8348, 0.2241, 0.3432], ["N", 0.4757, 0.4882, 0.2448], ["N", 0.0622, 0.2095, 0.8407], ["N", 0.7447, 0.1594, 0.6899], ["Al", 0.2254, 0.5576, 0.6814], ["N", 0.4424, 0.5556, 0.8653], ["N", 0.348, 0.7262, 0.8017], ["N", 0.4623, 0.0798, 0.4854], ["Al", 0.5201, 0.1269, 0.3188], ["Si", 0.2836, 0.8359, 0.3831], ["N", 0.794, 0.8646, 0.4703], ["Si", 0.8753, 0.2985, 0.5994], ["Al", 0.4459, 0.7079, 0.8593], ["Al", 0.9055, 0.3934, 0.3234], ["Si", 0.883, 0.4007, 0.4402], ["N", 0.3082, 0.5648, 0.2818], ["Si", 0.6662, 0.0804, 0.6332], ["N", 0.6707, 0.7128, 0.6745], ["Si", 0.4213, 0.3042, 0.3534], ["N", 0.957, 0.6777, 0.3235], ["Al", 0.7166, 0.1852, 0.8448], ["Al", 0.92, 0.0129, 0.436], ["Al", 0.6232, 0.0034, 0.2484], ["Si", 0.15, 0.238, 0.3111], ["N", 0.1351, 0.0538, 0.7565], ["N", 0.1389, 0.3551, 0.3431], ["Si", 0.2744, 0.7913, 0.8441], ["Al", 0.7634, 0.0155, 0.714], ["N", 0.4104, 0.2309, 0.415], ["N", 0.5028, 0.6136, 0.7677], ["Si", 0.7327, 0.1466, 0.3971], ["N", 0.2081, 0.829, 0.6396], ["Al", 0.6856, 0.8182, 0.6235], ["N", 0.6992, 0.4113, 0.7068], ["Al", 0.3214, 0.9005, 0.4886], ["N", 0.2726, 0.5423, 0.3989], ["Al", 0.7243, 0.849, 0.3053], ["N", 0.8919, 0.3268, 0.8566], ["N", 0.6297, 0.9383, 0.5044], ["N", 0.6389, 0.159, 0.266], ["N", 0.4465, 0.457, 0.3569], ["N", 0.7035, 0.2899, 0.7969], ["N", 0.2191, 0.1376, 0.4995], ["Si", 0.3971, 0.5848, 0.6154], ["N", 0.9173, 0.3576, 0.7445], ["Si", 0.2661, 0.8151, 0.697], ["Al", 0.7278, 0.5169, 0.7703], ["Si", 0.3435, 0.4877, 0.5169], ["Si", 0.1648, 0.9233, 0.7721], ["N", 0.166, 0.8879, 0.4836], ["N", 0.0361, 0.8661, 0.5808], ["Al", 0.4342, 0.7378, 0.2919], ["Si", 0.1393, 0.2207, 0.4983], ["N", 0.4049, 0.463, 0.4619], ["Si", 0.3236, 0.4447, 0.2568], ["N", 0.8087, 0.4375, 0.2736], ["N", 0.2375, 0.5603, 0.6072], ["N", 0.4165, 0.1655, 0.7893], ["N", 0.8675, 0.4655, 0.3814], ["N", 0.9392, 0.8909, 0.6804], ["N", 0.5021, 0.7524, 0.6034], ["Al", 0.8252, 0.7291, 0.689], ["Si", 0.4252, 0.5414, 0.4058], ["N", 0.667, 0.873, 0.7582], ["N", 0.5052, 0.9812, 0.799], ["N", 0.9458, 0.103, 0.7267], ["N", 0.7917, 0.0941, 0.8246], ["N", 0.2544, 0.9193, 0.8275], ["N", 0.106, 0.941, 0.3069], ["Al", 0.5788, 0.4961, 0.5612], ["Al", 0.3487, 0.9486, 0.6001], ["N", 0.4038, 0.8029, 0.6978], ["N", 0.3154, 0.0736, 0.579], ["Al", 0.2247, 0.6682, 0.5582], ["Al", 0.0158, 0.0888, 0.7937], ["Al", 0.6934, 0.4373, 0.3628], ["N", 0.5966, 0.4525, 0.817], ["Si", 0.0649, 0.8355, 0.4341], ["N", 0.7751, 0.0224, 0.3955], ["N", 0.8951, 0.5424, 0.7869], ["N", 0.1199, 0.7529, 0.3949], ["N", 0.8336, 0.9132, 0.5871], ["Si", 0.1325, 0.3707, 0.4092], ["Al", 0.4931, 0.3811, 0.4545], ["Al", 0.4071, 0.1833, 0.5245], ["N", 0.346, 0.8392, 0.5491], ["N", 0.5798, 0.1185, 0.3843], ["Al", 0.542, 0.3666, 0.671], ["N", 0.3352, 0.7971, 0.3296], ["N", 0.9019, 0.7293, 0.4345], ["N", 0.3155, 0.9974, 0.3844], ["Si", 0.7761, 0.4856, 0.6453], ["N", 0.0666, 0.6477, 0.5667], ["N", 0.9302, 0.7233, 0.8632], ["N", 0.3497, 0.8143, 0.4369], ["Al", 0.4763, 0.8058, 0.5374], ["N", 0.4629, 0.8729, 0.2463], ["H", 0.479, 0.4133, 0.23], ["H", 0.7227, 0.1903, 0.2861], ["H", 0.8892, 0.7481, 0.2082], ["H", 0.1563, 0.7112, 0.2372], ["H", 0.4117, 0.5029, 0.898], ["H", 0.5848, 0.1145, 0.9261], ["H", 0.9021, 0.9434, 0.8623], ["H", 0.8803, 0.6779, 0.895]]}, "definitions": "The barrier for holes is the channel's valence edge less the insulator's, and that for electrons is the insulator's conduction edge less the channel's. By our own rule, the glass's valence edge passes over one filled level for every 20 anions, which in oxides usually puts it 0.2 to 0.7 eV under the highest, and with nitrogen can put it further. Its conduction edge passes over up to as many empty levels that are spread over fewer than ten atoms.", "notes_on_the_results": {"caveats": ["The barriers rest on the dipoles of the film's faces, which the potential and the assumed amount of hydrogen set, and the standard errors leave that out. The potential feels no long-range field, and nothing keeps a film unpolarised. So a stack's barriers are for the film's middle, between faces whose own can differ by up to 1 eV in the stacks that count. An insulator that is grown on a sheet may meet it quite differently, and its screening of the sheet's gap isn't included."]}, "run_times": ["r²SCAN and HSE06 on the channel in our DFT code, 2 runs (3 to 12 atoms): 17 to 235 s each on 16 vCPUs (AMD EPYC, Intel Xeon).", "melt, quench and vibrations of the glass with PET-MAD, 6 runs (130 atoms): 1,259 to 3,785 s each on 4 vCPUs (AMD EPYC, Intel Xeon).", "r²SCAN relaxation of the glass in our DFT code, 5 runs (130 atoms): 117 to 394 s each on 16 vCPUs (AMD EPYC, Intel Xeon).", "levels of the glass in our DFT code, once with HSE06 and twice with dielectric-dependent PBE0, 5 runs (130 atoms): 137 to 277 s each on 16 vCPUs (AMD EPYC, Intel Xeon).", "r²SCAN relaxation of the glass in our DFT code, with no result: 255 s on 16 vCPUs (Intel Xeon).", "melt and quench of the film with PET-MAD, 16 runs (197 atoms): 2,802 to 4,890 s each on 4 vCPUs (AMD EPYC).", "relaxation of the sheet on the film with PET-MAD and D3, 16 runs (233 atoms): 451 to 1,094 s each on 4 vCPUs (AMD EPYC).", "r²SCAN+rVV10 relaxation of the stack in our DFT code, 16 runs (233 atoms): 116 to 344 s each on 16 vCPUs (AMD EPYC, Intel Xeon)."]}